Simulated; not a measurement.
{"title": "The residual resistivity of CoSi2 (fluorite) with vacancies on sites of Co, 5.8 for each 100 of all its sites, which is 17% of its Co sites", "composition, at.%": {"Co": 29.2, "Si": 70.8}, "the perfect crystal": "CoSi2 (fluorite), Fm-3m (225)", "series": ["The residual resistivity of CoSi2 (fluorite) with vacancies on sites of Co", "The residual resistivity of CoSi2 (fluorite) with defects, about 6 for each 100 of all the crystal's sites", "The residual resistivity of silicides with vacancies on sites of the other element, about 6 for each 100 of all the crystal's sites"], "method": "The Kubo–Greenwood formula, summed by our own script on the levels and velocities of plane-wave PAW DFT in VASP 6.6.1, in r²SCAN, PBEsol and LDA, all on structures that PBEsol relaxed at 400 eV on 2×2×2 k-points. Each method has one self-consistent run on each cell, on 8 other inequivalent k-points, at 400 eV, with a Gaussian smearing of 0.1 eV and the PBE PAW datasets Si and Co. These cells have no spin, since PBEsol, begun with parallel moments, had kept none over 0.15 μB by the end of its relaxation, though its iterations can lose weak ones. A periodic cell conducts perfectly by itself, so each one's conductivity, as a mean over directions, was summed with an added scattering rate η of 0.1 to 0.5 eV (a Lorentzian's half width), and fitted to 1/(ρ + aη) + cη. The result is the cells' mean ρ, and the extrapolation is our own. The atoms are at rest, so it leaves out phonons, as well as grain boundaries, surfaces, spin–orbit coupling and localisation beyond the cell.", "structures found by": "Three supercells of different shapes each had 69 Co and 138 Si sites. In each, 12 random Co atoms were taken out. Each cell was shaken and relaxed on the learned potential PET-MAD, and PBEsol then relaxed its atoms and its cell. The disorder is frozen in, and wasn't annealed. We didn't calculate whether the crystal would hold so much, or would hold it in this form, so a real film may instead have other defects, clusters or a second phase.", "our tests": "We compared about 680 of our results with about 3 defects for each 100 sites, in PBEsol, with the dilute limit by another method and program, which they needn't match exactly. In hosts with ample carriers, about 530 defects with no spin gave a median of 0.99 times that limit, with four fifths between 0.78 and 1.22 times, and all between 0.3 and 2.5. Another 70 weak scatterers, whose limit is under 5 µΩ·cm, gave 0.8 to 2.3 times, and 34 that were run with spin 0.2 to 1.9. In semimetals and other hosts with few carriers, 46 gave 0.1 to 3.3 times. That leaves out the cases that we call unresolved and ten whose guests lay in another place, and no larger amount was compared. The functionals share these errors, so their spread is no bound on them.", "lab check": "This method narrowly passed its lab check on crystals. r²SCAN (or PBEsol, for three with moments) was off by a factor of 1.32 on average, where our limit for passing is 1.35, against the measured residual resistivities of 21 crystals with 2 to 26% of vacancies or solutes. It gave 0.6 to 1.3 times the measured value, but 3.5 times for one nitride whose perfect crystal is unstable. It put in the right order all ten pairs that differ only in amount, and whose measured values differ by over 20%. None had interstitials or exchanged atoms, and none was of NiAl, TiN, Ru, Mo, Rh or Ir.", "results": {"r²SCAN": {"the residual resistivity, in µΩ·cm": 55.0, "the same from each cell alone, µΩ·cm": [48.2, 53.5, 63.2], "the same from η of 0.2 to 0.6 eV, µΩ·cm": 60.6, "the same for the perfect crystal, which should give zero, µΩ·cm": 0.3, "states at the Fermi level, per eV and atom": 0.28, "the perfect crystal's states there": 0.31}, "PBEsol": {"the residual resistivity, in µΩ·cm": 51.7, "the same from each cell alone, µΩ·cm": [46.6, 52.6, 55.9], "the same from η of 0.2 to 0.6 eV, µΩ·cm": 57.0, "the same for the perfect crystal, which should give zero, µΩ·cm": 0.4, "states at the Fermi level, per eV and atom": 0.3, "the perfect crystal's states there": 0.34}, "LDA": {"the residual resistivity, in µΩ·cm": 51.4, "the same from each cell alone, µΩ·cm": [46.2, 52.8, 55.1], "the same from η of 0.2 to 0.6 eV, µΩ·cm": 56.7, "the same for the perfect crystal, which should give zero, µΩ·cm": 0.4, "states at the Fermi level, per eV and atom": 0.3, "the perfect crystal's states there": 0.34}}, "the methods' range, as % of their mean": 7, "the resistivity over the number of defects for each 100 of all the sites, µΩ·cm": {"r²SCAN": 9.5, "PBEsol": 8.9, "LDA": 8.9}, "each element's rough share of the states at the Fermi level within the atoms' spheres, in r²SCAN, %": {"Co": 72, "Si": 28}, "the relaxed cells, in PBEsol": {"density, g/cm³": 4.74, "the perfect crystal's density, g/cm³": 5.09, "swelling over the perfect crystal with as many sites, % by volume (unsure by 0.5 points or more)": -2.2, "the largest principal strain of any cell against the perfect crystal, at equal volumes, % (unsure by up to 2 points)": 0.3, "rms move of the atoms from their sites, Å": 0.08, "shortest and typical distance from an atom of the first element to the nearest of the second, Å": {"Co–Co": [3.53, 3.66], "Co–Si": [2.25, 2.27], "Si–Si": [2.36, 2.57]}}, "the first cell": {"vectors, Å": [[5.283, -7.921, 7.929], [-10.533, -7.907, -2.651], [7.897, -7.921, -10.553]], "atoms, Å": [["Si", 1.34, -14.54, -9.19], ["Si", 3.96, -11.92, -6.59], ["Si", 3.98, -11.85, -9.28], ["Si", 6.54, -9.19, -6.57], ["Si", 6.43, -9.28, -9.26], ["Si", -1.38, -14.44, -9.27], ["Si", 1.34, -17.04, -6.63], ["Si", 3.99, -14.52, -3.92], ["Si", 3.98, -14.54, -6.6], ["Si", 6.61, -11.87, -3.97], ["Si", 6.58, -11.92, -6.6], ["Si", -1.38, -17.08, -6.61], ["Si", -1.4, -17.1, -9.21], ["Si", 1.39, -14.67, -6.63], ["Si", 3.99, -17.15, -3.94], ["Si", 6.62, -14.55, -1.3], ["Si", 6.64, -14.54, -3.93], ["Si", 9.21, -11.87, -1.32], ["Si", 9.24, -11.87, -3.92], ["Si", 1.26, -17.12, -3.97], ["Si", 6.57, -17.2, -1.32], ["Si", 4.03, -6.63, -6.61], ["Si", 9.22, -14.53, -1.28], ["Si", 1.32, -19.91, -1.31], ["Si", 1.41, -19.8, -3.95], ["Si", 3.93, -17.19, -1.31], ["Si", -1.29, -11.97, -9.23], ["Si", 1.32, -9.24, -6.58], ["Si", -1.3, -14.56, -6.47], ["Si", 1.39, -11.87, -3.96], ["Si", 1.35, -11.85, -6.6], ["Si", 3.98, -9.24, -3.92], ["Si", 3.97, -9.23, -6.61], ["Si", -4.08, -14.38, -6.46], ["Si", -4.09, -14.41, -9.36], ["Si", -1.29, -11.91, -6.57], ["Si", 1.3, -14.53, -3.94], ["Si", 4.0, -11.89, -1.28], ["Si", 3.96, -11.93, -3.97], ["Si", 6.45, -9.3, -1.26], ["Si", 6.55, -9.23, -3.95], ["Si", -1.26, -14.54, -4.09], ["Si", 1.34, -17.2, -1.28], ["Si", 3.93, -14.52, 1.32], ["Si", 3.95, -14.53, -1.31], ["Si", 6.57, -11.85, 1.29], ["Si", 6.62, -11.9, -1.26], ["Si", -1.31, -17.14, -1.36], ["Si", -1.2, -17.17, -3.98], ["Si", 1.29, -14.49, -1.34], ["Si", 6.6, -14.55, 1.35], ["Si", -6.6, -11.85, -6.65], ["Si", 9.26, -11.9, 1.42], ["Si", -3.95, -9.24, -6.64], ["Si", -3.96, -12.0, -6.61], ["Si", -1.33, -9.24, -3.97], ["Si", -1.33, -9.27, -6.62], ["Si", 1.27, -6.63, -3.95], ["Si", -1.45, -11.85, -4.0], ["Si", 1.32, -9.27, -1.29], ["Si", 1.34, -9.24, -3.95], ["Si", 3.96, -6.6, -1.32], ["Si", 4.06, -6.62, -3.94], ["Si", -3.82, -11.77, -3.88], ["Si", -1.32, -14.54, -1.35], ["Si", 1.27, -11.85, 1.3], ["Si", 1.29, -11.87, -1.34], ["Si", 4.0, -9.26, 1.32], ["Si", 4.09, -9.19, -1.35], ["Si", -3.89, -14.49, -1.34], ["Si", -3.99, -14.54, -4.08], ["Si", -1.23, -11.74, -1.32], ["Si", 1.33, -14.53, 1.34], ["Si", 3.95, -11.87, 3.97], ["Si", 4.01, -11.85, 1.27], ["Si", 6.59, -9.23, 3.99], ["Si", 6.62, -9.23, 1.29], ["Si", -1.32, -14.49, 1.3], ["Si", 1.3, -3.95, -3.93], ["Si", -6.58, -9.24, -3.99], ["Si", -1.3, -17.16, 1.34], ["Si", -3.96, -6.55, -3.97], ["Si", -3.96, -9.25, -3.97], ["Si", -1.33, -6.6, -1.28], ["Si", -1.31, -6.58, -3.95], ["Si", 1.35, -3.97, -1.35], ["Si", -3.97, -11.84, -1.34], ["Si", -1.24, -9.25, 1.15], ["Si", -1.42, -9.34, -1.26], ["Si", 1.37, -6.57, 1.3], ["Si", 1.33, -6.59, -1.32], ["Si", -6.55, -11.84, -1.33], ["Si", -6.61, -11.86, -3.96], ["Si", -3.83, -9.26, -1.41], ["Si", -1.27, -11.85, 1.32], ["Si", 1.33, -9.24, 3.94], ["Si", 1.33, -9.28, 1.26], ["Si", 3.97, -6.6, 3.96], ["Si", 3.98, -6.55, 1.32], ["Si", -3.93, -11.86, 1.32], ["Si", -1.3, -14.51, 3.99], ["Si", -3.94, -3.93, -1.26], ["Si", 1.36, -11.89, 3.97], ["Si", 3.94, -9.25, 6.63], ["Si", 3.97, -9.24, 3.93], ["Si", -3.98, -14.53, 3.97], ["Si", -3.9, -14.47, 1.28], ["Si", -1.34, -11.85, 3.97], ["Si", -9.24, -9.19, -3.94], ["Si", -6.59, -6.59, -1.34], ["Si", -6.63, -9.2, -1.32], ["Si", 3.96, -14.66, -9.24], ["Si", -3.92, -6.62, -1.31], ["Si", -1.33, -3.95, 1.31], ["Si", -1.32, -3.91, -1.28], ["Si", -9.21, -9.22, -1.32], ["Si", -4.03, -9.1, 1.42], ["Si", 6.64, -14.51, -6.61], ["Si", -1.3, -6.63, 1.27], ["Si", 9.21, -11.82, -6.6], ["Si", 1.31, -3.94, 1.35], ["Si", 1.31, -17.12, -9.25], ["Si", -3.92, -11.82, 3.93], ["Si", 6.58, -17.18, -3.93], ["Si", -1.25, -9.24, 3.99], ["Si", 9.25, -14.5, -3.95], ["Si", 1.34, -6.62, 3.94], ["Si", 1.3, -19.78, -6.61], ["Si", -6.57, -11.81, 1.31], ["Si", 3.98, -17.13, -6.61], ["Si", 6.62, -19.85, -3.93], ["Si", 4.06, -9.21, -9.2], ["Si", 9.25, -17.2, -3.95], ["Si", 1.35, -22.39, -3.82], ["Si", 11.86, -14.51, -3.98], ["Si", 3.88, -19.78, -3.97], ["Si", -1.36, -14.49, -11.86], ["Si", 1.32, -11.91, -9.2], ["Co", -0.04, -15.78, -10.51], ["Co", 2.69, -13.28, -10.5], ["Co", -0.01, -18.35, -7.88], ["Co", 5.24, -13.26, -7.99], ["Co", 7.8, -10.49, -7.92], ["Co", 2.6, -18.38, -5.33], ["Co", 5.3, -15.82, -5.28], ["Co", 7.94, -13.19, -5.28], ["Co", 5.24, -18.57, -2.62], ["Co", 7.99, -15.9, -2.6], ["Co", 10.58, -13.23, -2.55], ["Co", -2.82, -15.62, -7.88], ["Co", 0.02, -13.3, -7.8], ["Co", 2.7, -10.53, -7.94], ["Co", 2.6, -13.28, -5.3], ["Co", 5.26, -10.56, -5.28], ["Co", 0.05, -18.55, -2.6], ["Co", 2.6, -15.85, -2.64], ["Co", 5.32, -13.18, -2.6], ["Co", 7.86, -10.48, -2.6], ["Co", 5.27, -15.86, 0.01], ["Co", 7.96, -13.22, 0.07], ["Co", -2.65, -10.71, -7.92], ["Co", -0.02, -10.58, -5.24], ["Co", 2.72, -7.9, -5.25], ["Co", -2.63, -15.82, -2.81], ["Co", -0.09, -13.14, -2.72], ["Co", 2.71, -10.54, -2.57], ["Co", 0.0, -15.83, -0.02], ["Co", 2.6, -13.15, 0.0], ["Co", 5.28, -13.18, 2.62], ["Co", 7.88, -10.53, 2.63], ["Co", -5.2, -10.65, -5.3], ["Co", -2.64, -7.94, -5.26], ["Co", -5.19, -13.18, -2.72], ["Co", -0.08, -8.01, -2.54], ["Co", 2.68, -5.33, -2.7], ["Co", -2.57, -13.08, -0.08], ["Co", 2.71, -7.96, -0.02], ["Co", -2.62, -15.81, 2.65], ["Co", -0.01, -13.17, 2.65], ["Co", 2.64, -10.58, 2.58], ["Co", 5.31, -7.92, 2.6], ["Co", 5.25, -10.54, 5.32], ["Co", -7.91, -10.54, -2.65], ["Co", -5.22, -7.94, -2.63], ["Co", -2.62, -5.26, -2.57], ["Co", -5.18, -10.44, -0.01], ["Co", 0.0, -5.26, -0.01], ["Co", -5.25, -13.16, 2.62], ["Co", -2.59, -10.44, 2.55], ["Co", 0.0, -7.95, 2.55], ["Co", 2.66, -5.24, 2.65], ["Co", -2.68, -13.18, 5.3], ["Co", 0.04, -10.59, 5.31], ["Co", 2.65, -7.96, 5.29], ["Co", 7.79, -7.92, -10.45]]}, "run_times": ["relaxations with the learned potential PET-MAD, and not DFT, 4 runs (195 to 207 atoms): 43 to 48 s each on 4 vCPUs (AMD EPYC).", "PBEsol test for moments, in VASP, 4 runs (195 to 207 atoms): 791 to 2,095 s each on 32 vCPUs (AMD EPYC, Intel Xeon).", "PBEsol relaxation, in VASP, 4 runs (195 to 207 atoms): 724 to 3,274 s each on 32 vCPUs (AMD EPYC, Intel Xeon).", "r²SCAN single point with optical matrix elements, in VASP, 6 runs (195 to 207 atoms): 1,661 to 2,552 s each on 32 vCPUs (AMD EPYC, Intel Xeon).", "PBEsol single point with optical matrix elements, in VASP, 6 runs (195 to 207 atoms): 1,045 to 2,337 s each on 32 vCPUs (AMD EPYC, Intel Xeon).", "LDA single point with optical matrix elements, in VASP, 6 runs (195 to 207 atoms): 979 to 2,324 s each on 32 vCPUs (AMD EPYC, Intel Xeon)."]}